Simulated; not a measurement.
{"formula": "InGaAlSb3", "space_group": "Imm2", "property": "point defect", "of": {"defect": "interstitial H"}, "method": {"name": "HSE06 supercell at one k-point, with the atoms held where r²SCAN+rVV10 left them after a search in PBEsol, and corrected for its size", "program": "VASP 6.6.1, with our DFT code for the band gap and the permittivities, our DFT code for the step to the valence-band top, and pydefect 0.10.1 for the correction", "known_error": "Hydrogen's levels were 0.09 eV from measured ones on average in eight semiconductors. Any check of this hybrid's levels against measurement, here or in the notes, used r²SCAN's step from the supercell's highest filled level to the valence-band top. None was repeated with the hybrid's own step, which is used here. That step is calculated in our DFT code, and is taken to be the same in VASP."}, "notes": ["Charges from +1 to −1 were calculated, in a supercell of 54 atoms whose images lie 13.3 Å apart. There, at one mean-value k-point, away from Γ, VASP relaxed eleven defect structures with PBEsol, and then, with r²SCAN+rVV10, the best at each charge that the defect held. A relaxation stops, often at its first step in the second functional, once it is predicted to gain under 4 meV more in the first or 8 meV in the second, and that gain is counted. One that runs out of steps may have up to 50 meV left. The size correction (after Kumagai and Oba) uses a static permittivity of 14.6 to 14.9 by axis.", "Only its likeliest places were calculated, so a lower one may have been missed. Only the nearest neighbours are listed, so longer bonds may be left out.", "The remaining notes are on the crystal's structure and ground state.", "Without spin–orbit coupling, a narrow gap in r²SCAN+rVV10 of a compound of Sb, Te, Hg or Tl can be too wide as well as too narrow.", "With spin–orbit coupling a gap in r²SCAN+rVV10 is usually too narrow, so it needn't be nearer the real one than the gap without."], "structure": {"cell": {"a": 4.417, "b": 4.424, "c": 18.834}, "sites": [["In", "2a", 0, 0, 0], ["Ga", "2a", 0, 0, 0.3305], ["Al", "2a", 0, 0, 0.6705], ["Sb", "2b", 0, 0.5, 0.2509], ["Sb", "2b", 0, 0.5, 0.5911], ["Sb", "2b", 0, 0.5, 0.9095]], "relaxed_in": "r²SCAN+rVV10", "starting_structure": "a calculated one from the Materials Project"}, "values": {"host_band_gap_eV": 0.95, "stable_charges": [1, -1], "transition_levels": [{"charges": "+1/-1", "above_valence_band_eV": 0.56, "below_conduction_band_eV": 0.39}]}, "ground_state": {"method": "r²SCAN+rVV10", "program": "our DFT code", "energy_above_hull_meV_per_atom": 13, "magnetic_order": "none"}, "notes_on_the_results": {"notes": ["VASP then ran HSE06 on three of the defect's structures and on the perfect cell, with the atoms held. Those are the states that were stable in r²SCAN or might become so, and the hybrid hasn't tested any other charge. The valence-band top is the perfect cell's highest level, moved by HSE06's own step from its k-point to the true top, and the gap of 0.9 eV is HSE06's by our DFT code. These values leave out spin–orbit coupling, which narrows the ground state's gap by 0.20 eV. The step from the perfect cell's highest filled level to the valence-band top is 0.22 eV, by two HSE06 runs in our DFT code on r²SCAN+rVV10's structures: the perfect supercell at its one k-point, and the crystal's own cell on a k-mesh. Having only one k-point shifts that level, usually downwards through the exact exchange, and counting the step from it cancels that error.", "As the Fermi level rises through the gap, the defect's charge goes from +1 to −1. (+1/−1) lies 0.56 eV above the valence-band top and 0.39 eV below the conduction-band bottom. It takes more than one electron at once (negative U), and there the charge 0 lies 0.32 eV higher.", "Counting from the valence-band top, the study from r²SCAN+rVV10's energies, in the same gap, has (+1/−1) at 0.41 eV.", "At a charge of +1, it has 1 Sb at 1.78 Å and 1 Ga at 1.84 Å. At a charge of −1, it has 1 Al at 1.78 Å and 1 Ga at 1.80 Å, and one Ga atom has moved 0.7 Å towards it."]}, "run_times": {"this_property": ["Our DFT code, r²SCAN single point, 2 runs (6 atoms): 11 s (48 k-points) and 31 s (200 k-points) on 4 vCPUs (AMD EPYC).", "Our DFT code, r²SCAN single point with band energies, 2 runs (6 atoms, 147 k-points): 13 s (bands at 4 k-points) and 29 s (bands at 110 k-points) on 4 vCPUs (AMD EPYC).", "Our DFT code, HSE06 single point with band energies (6 atoms, 72 k-points, bands at 2 k-points): 49 s on 16 vCPUs (AMD EPYC).", "Our DFT code, r²SCAN single point with band energies (6 atoms, 147 k-points, bands at 4 k-points): 10 s on 4 vCPUs (AMD EPYC).", "Our DFT code, r²SCAN DFPT Γ-point phonons, permittivity and Born charges with their ground state (6 atoms, 200 k-points, further k-points of its own for the field's response): 73 s on 16 vCPUs (AMD EPYC).", "pydefect, finite-size charge corrections, 13 runs: 2 to 3 s each on 4 vCPUs, summing to 27 s.", "Our DFT code, HSE06 single point of the perfect supercell for the step to the valence-band top (54 atoms, 1 k-point): 10 s on 16 vCPUs (Intel Xeon).", "Our DFT code, HSE06 single point with band edges for the step to the valence-band top (6 atoms, 108 k-points): 8 s on 16 vCPUs (Intel Xeon).", "Its runs, timed or not, include those on the perfect crystal, and the semilocal search for the defect's structures."]}}